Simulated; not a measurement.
{"formula": "VO(C4H12N2)(SO4)2·H2O", "space_group": "P-1", "property": "a calculation that gave no result", "of": {"calculation": "magnetocrystalline anisotropy", "settings": {"functional": "r2SCAN", "self-consistent": false}}, "method": {"name": "magnetocrystalline anisotropy, for the crystal as relaxed in r²SCAN+U+rVV10 (U = 1 eV on V)", "program": "dft"}, "notes": ["The remaining notes are on the crystal's structure and ground state.", "r²SCAN+U+rVV10 can choose the wrong magnetic order, or give one to a crystal that really has none.", "A U can give moments to a compound with one d electron that really has none, as it does the metal SrVO₃, and VO₂, whose ions really pair."], "caution": "The crystal's structure or ground state is in some doubt; see the notes after the results.", "structure": {"cell": {"a": 6.217, "b": 6.961, "c": 15.356, "alpha": 90.02, "beta": 91.25, "gamma": 115.89}, "sites": [["N", "2i", 0.0177, 0.1229, 0.0771], ["N", "2i", 0.1577, 0.5675, 0.5747], ["H", "2i", -0.0021, 0.7572, 0.3928], ["H", "2i", 0.0183, 0.2571, 0.1063], ["H", "2i", 0.0291, 0.0241, 0.1254], ["H", "2i", 0.0613, 0.601, 0.6211], ["H", "2i", 0.1558, 0.307, 0.5071], ["H", "2i", 0.2256, 0.8705, 0.0173], ["H", "2i", 0.2269, 0.303, 0.9748], ["H", "2i", 0.2805, 0.8749, 0.5222], ["H", "2i", 0.2457, 0.0521, 0.6977], ["H", "2i", 0.3197, 0.5922, 0.6035], ["H", "2i", 0.3232, 0.6844, 0.4564], ["H", "2i", 0.3567, 0.0341, 0.9254], ["H", "2i", 0.3892, 0.252, 0.0607], ["H", "2i", 0.5074, 0.0592, 0.6994], ["V", "2i", 0.4422, 0.5717, 0.2324], ["C", "2i", 0.034, 0.3375, 0.5487], ["C", "2i", 0.1994, 0.7109, 0.4985], ["C", "2i", 0.2139, 0.9867, 0.9722], ["C", "2i", 0.2275, 0.1823, 0.0198], ["O", "2i", 0.0051, 0.11, 0.3566], ["O", "2i", 0.0683, 0.7999, 0.1617], ["O", "2i", 0.1348, 0.5842, 0.8633], ["O", "2i", 0.1278, 0.5626, 0.2647], ["O", "2i", 0.2417, 0.4242, 0.7407], ["O", "2i", 0.2824, 0.2459, 0.2364], ["O", "2i", 0.3699, 0.0646, 0.3588], ["O", "2i", 0.3904, 0.4192, 0.3738], ["O", "2i", 0.4115, 0.1312, 0.7203], ["O", "2i", 0.4368, 0.5948, 0.1298], ["S", "2i", 0.045, 0.4104, 0.7996], ["S", "2i", 0.2574, 0.2024, 0.3325]], "relaxed_in": "r²SCAN+U+rVV10 (U = 1 eV on V)", "starting_structure": "a measured one from the Crystallography Open Database"}, "ground_state": {"method": "r²SCAN+U+rVV10", "program": "dft", "energy_above_hull_meV_per_atom": 114, "magnetic_order": "ferromagnetic", "kind_of_order_is_decided_in_this_method": false}, "notes_on_the_results": {"notes": ["The anisotropy is not settled, since second variation couldn't be solved, and self-consistent runs alone aren't made for an order of so low a symmetry. The finest k-mesh has 24 points, with a smearing of 0.05 eV.", "The remaining notes are on the crystal's structure and ground state.", "The magnetic order is undecided, since the lowest states are too close to rank with confidence.", "The gap depends on the order: in r²SCAN+U+rVV10 and on the same k-points, another state, with opposed spins and no net moment, has a gap that is 0.17 eV wider."]}, "run_times": {"this_calculation": ["r²SCAN single point with force-theorem magnetic anisotropy, stopped by an error (66 atoms, 24 k-points, spin-polarised): 1.9 min on 16 vCPUs (AMD EPYC).", "r²SCAN single point (66 atoms, 24 k-points, spin-polarised): 36 s on 16 vCPUs (AMD EPYC).", "pymatgen, Ewald sums of magnetic dipoles: 1 s on 4 vCPUs (AMD EPYC).", "Together these used 40 vCPU-minutes."]}}